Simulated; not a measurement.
{"formula": "LaCu2Sb2O4Se2", "space_group": "I4/mmm", "property": "optical response and colour of a metal", "method": {"name": "r²SCAN+rVV10", "program": "dft", "known_error": "In our tests on 21 metals, its reflectance near 633 nm missed the measured one by 4 percentage points in the median, but by 19 to 28 in copper, TiN and AuAl₂, and in an earlier test by 38 in VN."}, "notes": ["The spectrum is that of independent particles, without local fields or spin–orbit coupling. The free electrons' damping isn't calculated, but taken as 0.1 eV. The transitions between bands are smeared by 0.1 eV, and their lifetimes, which would smooth peaks and dips, are left out.", "A reflectance is a flat surface's at normal incidence, and the colour is that of its mirror reflection in daylight. They and ε are means over polarisations. The film is free-standing and has that mean ε, and the sunlight is AM1.5G. The sphere is far smaller than the wavelength, and a value for a range is a mean over photon energy.", "Local fields would change ε most for light polarised perpendicular to its layers. r²SCAN+rVV10 misplaces the f levels of La, so the transitions from or to them are unreliable.", "The lowest plasmon is taken as the first energy at which ε₁ rises through zero with an ε₂ under 2, or under 5 if that zero is sharp. The strongest peak of energy loss can lie far higher."], "values": {"unscreened_plasma_energy_of_free_electrons_eV": 2.01, "least_unscreened_plasma_energy_over_polarisations_eV": 0.58, "polarisation_of_plasmon_and_onset": "across c", "lowest_plasmon_eV": 1.11, "interband_onset_eV": null, "width_of_clear_window_above_plasmon_eV": 0.2, "reflectance_percent": {"450 nm": 23, "550 nm": 25, "633 nm": 23, "650 nm": 24}, "permittivity_at_633_nm": {"ε1": 6.1, "ε2": 4.1}, "interband_ε2": {"0.5 eV": 28, "0.75 eV": 4.2, "1 eV": 1.7, "1.25 eV": 2.3, "1.5 eV": 3.3, "2 eV": 3.8, "3 eV": 3.5, "5 eV": 4.9}, "colour_CIELAB": {"L*": 56, "a*": -4, "b*": 1, "C*": 4}, "sunlight_absorbed_by_an_opaque_piece_percent": 70, "daylight_through_a_10_nm_film_percent": 62, "width_of_hyperbolic_range_eV": 0.49, "absorption_of_a_small_sphere_in_water_um2_per_um3": {"400 to 700 nm": 9.0, "700 to 1350 nm": 9.8}, "mean_interband_ε2_from_800_to_2500_nm": 5.8}, "structure": {"cell": {"a": 3.844, "c": 24.714}, "sites": [["La", "2a", 0, 0, 0], ["Cu", "4d", 0, 0.5, 0.25], ["Sb", "4e", 0, 0, 0.3963], ["O", "8g", 0, 0.5, 0.0629], ["Se", "4e", 0, 0, 0.1891]], "relaxed_in": "r²SCAN+rVV10", "starting_structure": "a calculated one from the Open Quantum Materials Database"}, "ground_state": {"method": "r²SCAN+rVV10", "program": "dft", "energy_above_hull_meV_per_atom": 40, "magnetic_order": "none"}, "notes_on_the_results": {"notes": ["The free electrons' plasma energy is 2.01 eV (2.4 across c and 0.6 along c). The plasmon is given for light polarised across c, where the crystal conducts best. With the transitions between bands, the lowest plasmon lies at 1.11 eV, where that polarisation's ε₁ rises through zero and ε₂, with the free electrons' part, is 0.56. By axis, the lowest plasmons are: 1.11 eV across c and 4.62 eV (a zero at 0.13 eV is too damped) along c.", "Up to 8 eV, the mean ε₂ of the transitions between bands has local peaks of 28 at 0.5 eV, 5.0 at 2.5 eV, 8.6 at 3.9 eV and 7.8 at 6.1 eV. For light polarised across c, the ε₂ of the transitions between bands is already over 1 at 0.3 eV, the lowest energy that is looked at, so no onset is given. But it falls under 1 higher up. Counting only energies below 5 eV, it stays there longest from 0.90 eV, and that stretch ends at 1.32 eV. It stays under 1 from the plasmon up to 1.32 eV, which is a clear window of 0.20 eV.", "At 633 nm, depending on the polarisation, it reflects 22% across c and 26% along c, a contrast of 4 points.", "Between 0.5 and 5 eV, a small sphere of it in water absorbs with its most prominent peak at 1.00 eV, where its cross-section for each volume is 85 μm² per μm³ and ε is −3.4 + 0.82i for the polarisation that absorbs most. The sphere's plasmon needs ε₁ near −3.5 and a small ε₂.", "From 0.60 eV to 1.09 eV the crystal is hyperbolic: ε₁ is negative for one polarisation and positive for another, and in both larger in size than ε₂. The loss matters least at 0.81 eV, where ε is −13 + 3.5i across c and 11 + 3.0i along c. Its lower end is set by the negative ε₁, and just beyond it ε is −29 + 31i across c. Its upper end is set by the negative ε₁, and just beyond it ε is −0.37 + 0.57i across c."]}, "run_times": {"this_property": ["r²SCAN+rVV10 single point with independent-particle optics (11 atoms, 324 k-points, 162-point k-mesh for the optics, 135 bands, k·p interpolation between the k-points): 70 s on 4 vCPUs (AMD EPYC)."]}}